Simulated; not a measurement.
{"formula": "KYCdCl6", "space_group": "P-31c", "property": "band gap", "method": {"name": "HSE06, without phonons or spin–orbit coupling, but for the values that name the coupling", "program": "dft"}, "values": {"band_gap_eV": 5.78, "gap_type": "direct", "valence_top_at": "Γ", "conduction_bottom_at": "Γ", "least_direct_gap_eV": 5.78, "band_gap_with_spin_orbit_eV": 5.76}, "structure": {"cell": {"a": 6.84, "c": 13.135}, "sites": [["K", "2b", 0, 0, 0], ["Y", "2c", "1/3", "2/3", 0.25], ["Cd", "2d", "2/3", "1/3", 0.25], ["Cl", "12i", -0.0011, 0.3687, 0.1354]], "relaxed_in": "r²SCAN+rVV10", "starting_structure": "a calculated one from the Alexandria database"}, "ground_state": {"method": "r²SCAN+rVV10", "program": "dft", "energy_above_hull_meV_per_atom": 24, "band_gap_eV": 4.94, "magnetic_order": "none"}, "notes_on_the_results": {"notes": ["The gap with spin–orbit coupling is HSE06's, less the 0.02 eV that the coupling takes from the gap in r²SCAN on this structure."], "on_the_method": {"known_error": "In our tests on ten ionic halides to which it gave 4 to 6 eV, HSE06 was 1.1 to 2.6 eV narrower than the measured band gap."}}, "run_times": {"this_property": ["HSE06 single point with band energies (18 atoms, 12 k-points, bands at 5 k-points): 26 s on 16 vCPUs (AMD EPYC).", "r²SCAN single point, 2 runs (18 atoms): 17 s (32 k-points) and 18 s (75 k-points) on 4 vCPUs (AMD EPYC).", "r²SCAN single point with band energies (18 atoms, 32 k-points, bands at 24 k-points): 8 s on 16 vCPUs (AMD EPYC).", "r²SCAN single point with band energies (18 atoms, 32 k-points, bands at 16 k-points): 19 s on 4 vCPUs (Intel Xeon).", "r²SCAN+SOC single point with band energies (18 atoms, 32 k-points, with a search for the band edges over many further k-points): 16 s on 16 vCPUs (AMD EPYC).", "Together these used 17 vCPU-minutes.", "Of these, the runs added for a study of the band edges with spin–orbit coupling (methods run: r²SCAN, r²SCAN+SOC) used 10 vCPU-minutes.", "A calculation may also rest on runs that weren't added for it."]}}